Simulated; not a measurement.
{"material": "amorphous C₄₄H₂₅Si₁₉N₁₂ at 2.730 g/cm³", "family": "covalent amorphous films", "design": {"base": "C", "second": "H", "second_percent": 25, "third": "Si", "third_percent": 19, "fourth": "N", "fourth_percent": 12, "packing": 102}, "nominal_atomic_percent": {"C": 44.0, "H": 25.0, "N": 12.0, "Si": 19.0}, "method": "Learned potentials (NEPs) cooled 6 melts of about 122 atoms (starting temperature 4000 K) at 8.8 K/ps, at the design's density. Of several coolings of each, the amorphous one of lowest energy was annealed by the learned potential PET-MAD. The amorphous ones were 6 from NEP89. r²SCAN+rVV10 then relaxed each glass's atoms at 0 K. Springs hindered gas molecules from forming while it was hot, and where there is Si they also hinder any O from bonding to C or H. The density is an input. So fast a quench leaves far more dangling bonds than a real film has, and the composition may really crystallise or unmix. VASP then calculated the cells in r²SCAN+rVV10 at one k-point, without spin. A cell counts as relaxed if no force is over 0.15 eV/Å. A learned potential proposes how the ions follow a strain or a field, and directions in which it slides are pinned. That can leave one cell's modulus a fifth too high. The moduli are Voigt's averages, an upper bound. Neighbours are counted within 0.4 Å of the sum of their covalent radii but not across four-membered rings, and their means are over the atoms other than hydrogen. The mean bond length averages each kind of bond's median, and leaves out bonds to hydrogen. The formation energy is from the elements' crystals and molecules, whose runs had their own cutoff and k-meshes, with no correction. The electrons' responses are plain r²SCAN's. The spectrum is of independent electrons on a finer mesh, with the empty bands raised by HSE06's shift. The index is at 633 nm, from ε∞ in a finite field, with that spectrum's dispersion. A defect's absorption can pull a cell's index below √ε∞.", "check_against_measurements": {"summary": "Against measurements on deposited films, at their measured densities, this method's mean error, and its root-mean-square error in a change, were: Young's modulus 15% high and 31% (9 cases, and 4 with no value); index 31% high and 76% (10 cases, and 7 with no value); dielectric constant κ 4% low and 23% (13 cases, and 1 with no value). Over amorphous materials of all sorts, they were 1% high and 2% for 50 bond lengths, and 1% high and 13% for 53 coordination numbers. The index did no better than predicting no change. No formation energy or thermal conductivity was compared.", "properties": {"Young's modulus": {"bar": "missed, with an error in a change of 31%, against a bar of 22% and 143% for predicting no change", "least_change_taken_as_resolved": "37%"}, "dielectric constant κ": {"bar": "missed, with an error in a change of 23%, against a bar of 15% and 40% for predicting no change", "least_change_taken_as_resolved": "27%"}, "mean bond length": {"bar": "missed, with an error in a change of 2.7% among films, against a bar of 2% and 22% for predicting no change", "least_change_taken_as_resolved": "4%"}, "mean coordination number": {"bar": "missed, with an error in a change of 13% (15% among films), against a bar of 10% and 69% for predicting no change", "least_change_taken_as_resolved": "17%"}}, "failed": {"refractive index": "an error in a change of 76%, against a bar of 3.5% and 18% for predicting no change"}}, "density_g_per_cm3": {"mean": 2.73, "standard_error": 0.0, "cells": 6}, "youngs_modulus_gpa": {"mean": 264.34, "standard_error": 4.724, "cells": 6}, "mean_coordination": {"mean": 3.625, "standard_error": 0.017, "cells": 6}, "mean_bond_length_angstrom": {"mean": 1.679, "standard_error": 0.005, "cells": 6}, "formation_energy_ev_per_atom": {"mean": -0.006, "standard_error": 0.007, "cells": 6}, "pressure_gpa": {"mean": 14.518, "standard_error": 0.94, "cells": 6}, "reuss_lower_bound_on_youngs_modulus_gpa": 251.014, "neighbours": {"C": {"C": {"number": 2.297, "median_distance_angstrom": 1.486}, "H": {"number": 0.517, "median_distance_angstrom": 1.087}, "Si": {"number": 0.777, "median_distance_angstrom": 1.853}}, "H": {"C": {"number": 0.908, "median_distance_angstrom": 1.087}, "N": {"number": 0.022, "median_distance_angstrom": 1.013}, "Si": {"number": 0.082, "median_distance_angstrom": 1.483}}, "N": {"H": {"number": 0.045, "median_distance_angstrom": 1.013}, "Si": {"number": 2.977, "median_distance_angstrom": 1.733}}, "Si": {"C": {"number": 1.806, "median_distance_angstrom": 1.853}, "H": {"number": 0.108, "median_distance_angstrom": 1.483}, "N": {"number": 1.885, "median_distance_angstrom": 1.733}, "Si": {"number": 0.273, "median_distance_angstrom": 2.395}}}, "notes_on_the_results": {"remarks": ["Cell 2 gave no response to a field. Its ε∞ was very uneven or far too large, as a level in the gap can make it, and is left out.", "Cell 3 gave no response to a field. Its gap in r²SCAN is under 0.25 eV, which is too narrow for a finite field.", "Cell 4 gave no response to a field. The electrons didn't reach self-consistency.", "HSE06's highest filled and lowest empty levels at Γ, which may be a defect's, lie 0.72, 0.89, 0.31, 0.59 eV apart in the cells. It puts the six levels on each side of the gap 0.64 eV further apart, on average, than r²SCAN does."]}, "run_times": ["melt and quenches on learned NEPs in LAMMPS, and an anneal on PET-MAD-S 1.6, 6 runs (120 to 125 atoms): 10,136 to 10,728 s each on 4 vCPUs (AMD EPYC).", "r²SCAN+rVV10 relaxation in VASP, 6 runs (120 to 125 atoms): 452 to 1,100 s each on 16 vCPUs (AMD EPYC).", "r²SCAN response to a field in VASP, 2 runs (120 to 123 atoms): 921 to 1,303 s each on 16 vCPUs (AMD EPYC).", "r²SCAN+rVV10 force constants in VASP, 2 runs (120 to 123 atoms): 415 to 861 s each on 16 vCPUs (AMD EPYC, Intel Xeon).", "r²SCAN+rVV10 elastic constants in VASP, 6 runs (120 to 125 atoms): 557 to 1,098 s each on 16 vCPUs (AMD EPYC).", "HSE06 levels in VASP, 4 runs (120 to 123 atoms): 77 to 483 s each on 16 vCPUs (AMD EPYC).", "r²SCAN optical spectrum in VASP, 4 runs (120 to 123 atoms): 313 to 493 s each on 16 vCPUs (AMD EPYC).", "r²SCAN response to a field in VASP, with no result, 2 runs: 55 to 3,721 s each on 16 vCPUs (AMD EPYC)."]}